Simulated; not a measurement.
{"material": "amorphous Al₃₆La₂₄Si₂₃Hf₁₇ oxide", "family": "amorphous high-κ oxides", "design": {"base": "Al", "second": "La", "second_percent": 24, "third": "Si", "third_percent": 23, "fourth": "Hf", "fourth_percent": 17, "nitrogen": 0}, "nominal_atomic_percent": {"Al": 13.33, "Hf": 6.3, "La": 8.89, "O": 62.96, "Si": 8.52}, "method": "One cell of this glass, which learned potentials quenched from the melt and DFT then relaxed. One cell's values scatter about the glass's. Springs kept the hot anions from pairing. So fast a quench leaves more disorder than a real glass has, and the composition may really crystallise or unmix. VASP then calculated the cells in r²SCAN+rVV10 at one k-point, without spin. A cell counts as relaxed if no force is over 0.15 eV/Å. A learned potential proposes how the ions follow a strain or a field, and directions in which it slides are pinned. That can leave one cell's modulus a fifth too high. The moduli are Voigt's averages, an upper bound. Neighbours are counted within 1.32 times the cation's usual distance to its three nearest anions, and their means are over the cations. The mean bond length averages each kind of bond's median. The formation energy is from the elements' crystals and molecules, whose runs had their own cutoff and k-meshes, with no correction. The electrons' responses are plain r²SCAN's. The spectrum is of independent electrons on a finer mesh, with the empty bands raised by HSE06's shift. Tauc's line is fitted where α is 30,000 to 200,000 per cm, and no gap is given where it ends well below the cells' lowest transitions. The index is at 633 nm, from ε∞ in a finite field, with that spectrum's dispersion.", "check_against_measurements": {"summary": "Against measurements on dense films and bulk glasses of oxides and oxynitrides, this method's mean error, and its root-mean-square error in a change, were: density 1% low and 5% (45 cases); Young's modulus 18% low and 21% (29 cases); index 1% high and 3% (34 cases); dielectric constant κ 3% low and 37% (76 cases); Tauc gap 13% low and 23% (31 cases, and 1 with no value). Over amorphous materials of all sorts, they were 1% high and 2% for 50 bond lengths, and 1% high and 13% for 53 coordination numbers. No formation energy or thermal conductivity was compared.", "properties": {"density": {"bar": "met", "least_change_taken_as_resolved": "12%"}, "Young's modulus": {"bar": "missed, with an error in a change of 21% (23% among films), against a bar of 11% and 64% for predicting no change", "least_change_taken_as_resolved": "26%"}, "refractive index": {"bar": "missed, with an error in a change of 4.1% among films, against a bar of 3.5% and 19% for predicting no change", "least_change_taken_as_resolved": "7%"}, "dielectric constant κ": {"bar": "missed, with an error in a change of 37% (45% among films), against a bar of 15% and 90% for predicting no change", "least_change_taken_as_resolved": "57%"}, "Tauc gap": {"bar": "missed, with an error in a change of 23%, against a bar of 9% and 39% for predicting no change", "least_change_taken_as_resolved": "26%"}, "mean bond length": {"bar": "missed, with an error in a change of 2.7% among films, against a bar of 2% and 22% for predicting no change", "least_change_taken_as_resolved": "4%"}, "mean coordination number": {"bar": "missed, with an error in a change of 13% (15% among films), against a bar of 10% and 69% for predicting no change", "least_change_taken_as_resolved": "17%"}}}, "atoms_in_the_cell": {"Al": 13, "Hf": 6, "La": 9, "O": 63, "Si": 9}, "density_g_per_cm3": 5.101, "youngs_modulus_gpa": 104.602, "mean_coordination": 5.351, "mean_bond_length_angstrom": 2.058, "formation_energy_ev_per_atom": -3.406, "static_dielectric_constant": 14.468, "refractive_index": 1.823, "tauc_gap_ev": 6.151, "bulk_modulus_gpa": 99.776, "shear_modulus_gpa": 39.464, "electronic_dielectric_constant": 3.259, "hse06_gap_between_levels_at_gamma_ev": 5.778, "failures": [], "structure_from_the_learned_potential": {"cubic_cell_side_angstrom": 10.904, "positions_angstrom": {"Al": [[5.859, 6.928, 8.12], [4.953, 1.747, 4.532], [3.635, 8.568, 8.994], [6.966, 7.702, 4.946], [7.508, 1.133, 0.482], [1.089, 5.13, 8.887], [2.879, 6.619, 6.719], [5.769, 4.529, 5.8], [9.619, 2.405, 10.276], [2.611, 3.486, 6.7], [1.628, 10.368, 7.296], [6.631, 9.63, 1.272], [5.783, 10.021, 9.364]], "Hf": [[8.14, 0.2, 4.151], [8.316, 5.556, 7.241], [9.245, 7.413, 9.94], [1.651, 1.958, 9.437], [10.501, 10.443, 9.981], [10.771, 4.884, 0.862]], "La": [[10.694, 1.701, 2.293], [8.654, 9.598, 7.149], [0.603, 9.023, 3.801], [10.062, 2.538, 6.8], [4.265, 6.494, 0.715], [7.233, 4.244, 10.27], [3.498, 10.727, 1.025], [2.695, 4.389, 3.52], [5.009, 9.841, 6.144]], "O": [[1.33, 0.425, 10.743], [5.486, 6.005, 4.84], [7.806, 7.074, 3.13], [3.324, 7.664, 5.361], [8.816, 2.253, 3.83], [5.003, 9.043, 1.438], [1.868, 9.02, 1.71], [9.05, 0.642, 6.013], [1.324, 6.506, 7.674], [5.472, 8.376, 4.171], [6.306, 0.762, 4.891], [7.357, 0.105, 2.157], [3.669, 0.682, 5.129], [1.274, 10.707, 5.57], [7.738, 8.321, 0.811], [8.855, 3.965, 8.223], [4.057, 10.255, 9.716], [9.979, 10.65, 3.323], [7.849, 9.272, 4.896], [3.616, 6.576, 3.013], [7.522, 3.969, 5.542], [10.656, 5.802, 9.821], [6.585, 10.674, 10.739], [6.282, 2.454, 0.883], [9.454, 0.837, 0.438], [2.625, 7.99, 10.338], [4.037, 6.918, 7.982], [1.189, 3.62, 7.906], [8.96, 4.769, 3.491], [6.534, 3.536, 3.219], [10.457, 6.938, 3.442], [8.371, 6.616, 5.359], [0.785, 3.91, 2.364], [2.557, 5.048, 9.819], [10.418, 1.452, 8.953], [5.469, 8.23, 9.36], [6.497, 5.945, 1.113], [4.359, 4.234, 1.839], [8.85, 9.331, 9.501], [9.081, 6.254, 0.841], [9.194, 3.547, 0.783], [9.616, 7.22, 7.838], [2.686, 5.073, 5.871], [6.245, 5.263, 7.343], [4.622, 3.301, 5.286], [0.194, 8.04, 5.867], [7.904, 2.095, 9.897], [6.55, 7.859, 6.731], [1.8, 0.827, 3.234], [1.299, 6.455, 1.117], [4.543, 1.866, 2.812], [1.787, 2.529, 5.335], [5.042, 4.785, 10.019], [10.297, 5.326, 6.339], [7.583, 6.482, 9.06], [3.862, 3.585, 7.924], [0.012, 8.51, 10.805], [2.962, 9.268, 7.504], [0.391, 3.284, 10.504], [6.431, 10.429, 7.817], [2.1, 1.096, 7.749], [3.368, 2.586, 10.273], [0.186, 9.918, 8.162]], "Si": [[1.428, 7.965, 0.555], [4.419, 7.138, 4.278], [9.101, 6.326, 3.919], [7.709, 6.874, 1.515], [5.416, 3.05, 2.094], [10.85, 6.793, 6.798], [3.76, 3.981, 9.485], [7.948, 3.598, 3.988], [2.105, 0.982, 4.814]]}}, "structure_relaxed_by_dft": {"cubic_cell_side_angstrom": 10.858, "positions_angstrom": {"Al": [[5.858, 6.894, 8.192], [4.897, 1.677, 4.452], [3.58, 8.541, 8.936], [7.084, 7.686, 5.049], [7.524, 1.154, 0.409], [1.064, 5.017, 8.877], [2.839, 6.57, 6.654], [5.464, 4.346, 6.189], [9.529, 2.75, 9.777], [2.736, 3.455, 6.452], [1.588, 10.321, 7.213], [6.606, 9.628, 1.296], [5.685, 10.019, 9.357]], "Hf": [[8.112, 0.197, 4.152], [8.301, 5.465, 7.311], [9.233, 7.434, 9.923], [1.714, 2.009, 9.31], [10.464, 10.485, 9.978], [10.76, 4.938, 0.795]], "La": [[10.564, 1.655, 2.147], [8.608, 9.622, 7.201], [0.52, 8.89, 3.77], [10.231, 2.493, 6.581], [4.301, 6.617, 0.756], [7.169, 4.299, 10.391], [3.427, 10.68, 1.112], [2.563, 4.463, 3.399], [4.961, 9.727, 6.087]], "O": [[1.298, 0.607, 10.775], [5.193, 5.715, 5.076], [7.99, 7.157, 3.182], [3.28, 7.66, 5.315], [8.735, 2.235, 3.901], [4.991, 8.999, 1.484], [1.898, 8.949, 1.765], [9.065, 0.675, 6.013], [1.308, 6.435, 7.624], [5.572, 8.106, 4.233], [6.236, 0.685, 4.884], [7.32, 0.117, 2.202], [3.602, 0.551, 4.963], [1.192, 10.629, 5.486], [7.714, 8.315, 0.837], [9.051, 3.957, 8.414], [3.962, 10.243, 9.702], [9.911, 10.565, 3.301], [7.897, 9.238, 4.954], [3.669, 6.523, 3.015], [7.361, 3.82, 5.721], [10.694, 5.969, 9.797], [6.502, 10.676, 10.724], [6.365, 2.485, 0.969], [9.319, 0.712, 0.418], [2.59, 7.99, 10.293], [4.046, 6.948, 7.872], [1.401, 3.583, 7.75], [8.633, 4.674, 3.487], [6.29, 3.273, 3.446], [10.548, 6.552, 3.519], [8.327, 6.452, 5.396], [0.773, 3.794, 2.189], [2.622, 5.203, 9.646], [10.427, 1.513, 8.857], [5.404, 8.21, 9.397], [6.5, 5.946, 1.307], [4.339, 4.173, 1.78], [8.827, 9.346, 9.497], [9.06, 6.232, 0.868], [9.299, 3.51, 0.595], [9.55, 7.169, 7.799], [2.538, 5.079, 5.697], [6.304, 5.225, 7.495], [4.369, 3.095, 5.383], [0.139, 7.97, 5.829], [7.832, 2.145, 9.799], [6.623, 7.793, 6.8], [1.73, 0.739, 3.092], [1.361, 6.43, 1.162], [4.449, 1.735, 2.707], [1.699, 2.454, 5.188], [5.086, 5.037, 9.886], [10.243, 5.222, 6.33], [7.587, 6.466, 9.138], [4.078, 3.974, 7.616], [0.012, 8.557, 10.858], [2.933, 9.251, 7.443], [0.508, 3.592, 10.105], [6.323, 10.373, 7.791], [2.102, 1.094, 7.633], [3.496, 2.745, 9.854], [0.181, 9.903, 8.143]], "Si": [[1.429, 7.943, 0.571], [4.421, 6.959, 4.367], [9.093, 6.15, 3.967], [7.737, 6.897, 1.596], [5.344, 2.971, 2.106], [10.791, 6.718, 6.774], [3.843, 4.227, 9.244], [7.738, 3.491, 4.157], [2.045, 0.904, 4.669]]}}, "run_times": ["melt and quench on the learned potential PET-MAD-S 1.6 (with VASP's single points, to correct its pressure), 6 runs (97 to 100 atoms): 4,135 to 7,070 s each on 4 vCPUs (AMD EPYC, Intel Xeon).", "r²SCAN+rVV10 relaxation in VASP, 6 runs (97 to 100 atoms): 348 to 3,296 s each on 16 vCPUs (AMD EPYC, Intel Xeon).", "r²SCAN response to a field in VASP, 4 runs (97 to 100 atoms): 1,736 to 2,923 s each on 16 vCPUs (AMD EPYC, Intel Xeon).", "r²SCAN+rVV10 force constants in VASP, 4 runs (97 to 100 atoms): 627 to 1,079 s each on 16 vCPUs (AMD EPYC, Intel Xeon).", "r²SCAN+rVV10 elastic constants in VASP, 6 runs (97 to 100 atoms): 883 to 2,195 s each on 16 vCPUs (AMD EPYC, Intel Xeon).", "HSE06 levels in VASP, 4 runs (97 to 100 atoms): 222 to 340 s each on 16 vCPUs (AMD EPYC, Intel Xeon).", "r²SCAN optical spectrum in VASP, 4 runs (97 to 100 atoms): 501 to 1,101 s each on 16 vCPUs (AMD EPYC, Intel Xeon)."]}